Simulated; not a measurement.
{"formula": "CaCu6Sb4", "space_group": "P-6", "property": "optical response and colour of a metal", "method": {"name": "r²SCAN", "program": "dft", "known_error": "In our tests on 21 metals, its reflectance near 633 nm missed the measured one by 4 percentage points in the median, but by 19 to 28 in copper, TiN and AuAl₂, and in an earlier test by 38 in VN."}, "notes": ["The spectrum is that of independent particles, without local fields or spin–orbit coupling. The free electrons' damping isn't calculated, but taken as 0.1 eV. The transitions between bands are smeared by 0.1 eV, and their lifetimes, which would smooth peaks and dips, are left out.", "A reflectance is a flat surface's at normal incidence, and the colour is that of its mirror reflection in daylight. They and ε are means over polarisations. The film is free-standing and has that mean ε, and the sunlight is AM1.5G. The sphere is far smaller than the wavelength, and a value for a range is a mean over photon energy. The dip is the lowest clear local minimum from 390 to 750 nm, and its place is only rough.", "r²SCAN puts the filled d bands of Cu too high, so any transitions from them begin too low, in a true metal by some tenths of an eV.", "The lowest plasmon is taken as the first energy at which ε₁ rises through zero with an ε₂ under 2, or under 5 if that zero is sharp. The strongest peak of energy loss can lie far higher. Over 8 eV ε₁ often grazes zero, so the plasmon can be many eV wide, and another zero could have counted. Its energy hasn't been tested against measurement."], "structure": {"cell": {"a": 7.567, "c": 4.08}, "sites": [["Ca", "1a", 0, 0, 0], ["Cu", "3j", 0.4885, 0.1165, 0], ["Cu", "3k", 0.1087, 0.411, 0.5], ["Sb", "1c", "1/3", "2/3", 0], ["Sb", "3k", 0.3697, 0.2762, 0.5]], "relaxed_in": "r²SCAN", "starting_structure": "a calculated one from the Alexandria database"}, "values": {"unscreened_plasma_energy_of_free_electrons_eV": 3.86, "polarisation_of_plasmon_and_onset": "none, as they are those of the mean ε", "lowest_plasmon_eV": 14.83, "interband_onset_eV": null, "reflectance_percent": {"450 nm": 53, "550 nm": 56, "633 nm": 55, "650 nm": 56}, "permittivity_at_633_nm": {"ε1": -2.0, "ε2": 20}, "dip_in_reflectance": {"wavelength_nm": 480, "reflectance_percent": 50}, "interband_ε2": {"0.5 eV": 141, "0.75 eV": 75, "1 eV": 42, "1.25 eV": 26, "1.5 eV": 21, "2 eV": 20, "3 eV": 17, "5 eV": 7.3}, "plasmonic_quality_−ε1/ε2_at_633_nm": 0.1, "colour_CIELAB": {"L*": 79, "a*": 2, "b*": 3, "C*": 3}, "sunlight_absorbed_by_an_opaque_piece_percent": 36, "daylight_through_a_10_nm_film_percent": 25, "width_of_hyperbolic_range_eV": 0.0, "absorption_of_a_small_sphere_in_water_um2_per_um3": {"400 to 700 nm": 15, "700 to 1350 nm": 5.3}, "mean_interband_ε2_from_800_to_2500_nm": 54}, "ground_state": {"method": "r²SCAN", "program": "dft", "energy_above_hull_meV_per_atom": 120, "magnetic_order": "none"}, "notes_on_the_results": {"notes": ["The free electrons' plasma energy is 3.86 eV (3.8 across c and 3.9 along c). With the transitions between bands, the lowest plasmon lies at 14.83 eV, where the mean ε₁ rises through zero and ε₂, with the free electrons' part, is 0.61.", "The mean ε₂ of the transitions between bands is already over 1 at 0.3 eV, the lowest energy that is looked at, so no onset is given. A clear window, in which it stays under 1 just above the plasmon, is looked for only where the plasmon lies under 5 eV.", "At 633 nm, depending on the polarisation, it reflects 57% across c and 53% along c, a contrast of 4 points.", "The absorption of a small sphere of it in water has no strong, clear peak between 0.5 and 5 eV, but rises to 74 μm² per μm³ by 5 eV. The sphere's plasmon needs ε₁ near −3.5 and a small ε₂.", "From 2.21 eV to 3.09 eV, ε₁ is negative for one polarisation and positive for another, and that is the widest of several such stretches. But to count as hyperbolic it has to be larger in size than ε₂ in both, and no such range is 0.05 eV wide. Within that stretch it comes nearest at 2.85 eV, where ε is −5.4 + 17i across c and 5.6 + 17i along c."]}, "run_times": {"this_property": ["r²SCAN single point with independent-particle optics (11 atoms, 396 k-points, 159 bands, k·p interpolation between the k-points): 3.2 min on 4 vCPUs (Intel Xeon)."]}}